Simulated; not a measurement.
{"material": "amorphous Si₈₈Al₁₂ oxynitride with 85% N", "family": "silicate glasses and oxynitrides", "design": {"base": "Si", "second": "Al", "second_percent": 12, "third": null, "third_percent": 0, "fourth": null, "fourth_percent": 0, "nitrogen": 85}, "nominal_atomic_percent": {"Al": 5.08, "N": 49.0, "O": 8.65, "Si": 37.27}, "method": "One cell of this glass, which learned potentials quenched from the melt and DFT then relaxed. One cell's values scatter about the glass's. Springs kept the hot anions from pairing. So fast a quench leaves more disorder than a real glass has, and the composition may really crystallise or unmix. VASP then calculated the cells in r²SCAN+rVV10 at one k-point, without spin. A cell counts as relaxed if no force is over 0.15 eV/Å. A learned potential proposes how the ions follow a strain or a field, and directions in which it slides are pinned. That can leave one cell's modulus a fifth too high. The moduli are Voigt's averages, an upper bound. Neighbours are counted within 1.32 times the cation's usual distance to its three nearest anions, and their means are over the cations. The mean bond length averages each kind of bond's median. The formation energy is from the elements' crystals and molecules, whose runs had their own cutoff and k-meshes, with no correction. The electrons' responses are plain r²SCAN's. The spectrum is of independent electrons on a finer mesh, with the empty bands raised by HSE06's shift. Tauc's line is fitted where α is 30,000 to 200,000 per cm, and no gap is given where it ends well below the cells' lowest transitions. The index is at 633 nm, from ε∞ in a finite field, with that spectrum's dispersion.", "check_against_measurements": {"summary": "Against measurements on dense films and bulk glasses of oxides and oxynitrides, this method's mean error, and its root-mean-square error in a change, were: density 1% low and 5% (45 cases); Young's modulus 18% low and 21% (29 cases); index 1% high and 3% (34 cases); dielectric constant κ 3% low and 37% (76 cases); Tauc gap 13% low and 23% (31 cases, and 1 with no value). Over amorphous materials of all sorts, they were 1% high and 2% for 50 bond lengths, and 1% high and 13% for 53 coordination numbers. No formation energy or thermal conductivity was compared.", "properties": {"density": {"bar": "met", "least_change_taken_as_resolved": "12%"}, "Young's modulus": {"bar": "missed, with an error in a change of 21% (23% among films), against a bar of 11% and 64% for predicting no change", "least_change_taken_as_resolved": "26%"}, "refractive index": {"bar": "missed, with an error in a change of 4.1% among films, against a bar of 3.5% and 19% for predicting no change", "least_change_taken_as_resolved": "7%"}, "dielectric constant κ": {"bar": "missed, with an error in a change of 37% (45% among films), against a bar of 15% and 90% for predicting no change", "least_change_taken_as_resolved": "45%"}, "Tauc gap": {"bar": "missed, with an error in a change of 23%, against a bar of 9% and 39% for predicting no change", "least_change_taken_as_resolved": "26%"}, "mean bond length": {"bar": "missed, with an error in a change of 2.7% among films, against a bar of 2% and 22% for predicting no change", "least_change_taken_as_resolved": "4%"}, "mean coordination number": {"bar": "missed, with an error in a change of 13% (15% among films), against a bar of 10% and 69% for predicting no change", "least_change_taken_as_resolved": "17%"}}}, "atoms_in_the_cell": {"Al": 5, "N": 49, "O": 8, "Si": 37}, "density_g_per_cm3": 3.011, "youngs_modulus_gpa": 232.827, "mean_coordination": 4.0, "mean_bond_length_angstrom": 1.742, "formation_energy_ev_per_atom": -1.357, "bulk_modulus_gpa": 158.862, "shear_modulus_gpa": 92.705, "failures": [], "structure_from_the_learned_potential": {"cubic_cell_side_angstrom": 10.317, "positions_angstrom": {"Al": [[8.366, 1.479, 4.551], [6.052, 1.756, 6.734], [7.452, 10.044, 1.125], [9.855, 4.36, 9.819], [6.152, 4.626, 8.335]], "N": [[9.823, 6.891, 2.12], [8.974, 0.898, 1.087], [9.353, 1.799, 6.1], [0.509, 8.883, 7.248], [4.134, 1.235, 3.973], [5.957, 9.985, 2.415], [8.914, 10.211, 3.751], [6.458, 4.194, 4.443], [7.386, 5.421, 2.122], [7.314, 7.756, 3.46], [1.098, 0.152, 4.996], [3.31, 9.758, 6.905], [9.152, 5.347, 4.325], [10.201, 6.475, 6.477], [0.616, 8.037, 9.859], [10.277, 3.456, 1.05], [4.361, 7.765, 2.417], [6.15, 6.378, 9.397], [4.235, 2.132, 6.542], [0.888, 9.369, 2.143], [7.777, 8.077, 0.76], [8.574, 2.821, 3.319], [1.605, 1.237, 7.258], [9.652, 4.243, 7.069], [7.111, 3.094, 7.484], [8.248, 8.581, 6.006], [4.21, 5.122, 2.056], [4.95, 8.909, 9.997], [10.164, 8.062, 4.39], [3.427, 10.287, 1.47], [6.407, 0.789, 10.259], [5.22, 9.032, 4.843], [5.168, 6.298, 4.439], [4.777, 2.492, 1.58], [0.939, 5.377, 9.039], [7.381, 6.018, 6.485], [8.333, 5.356, 9.871], [4.923, 5.106, 6.994], [2.087, 6.861, 1.067], [5.588, 7.998, 7.411], [3.347, 6.724, 8.74], [1.772, 5.844, 3.689], [1.165, 1.189, 10.315], [5.578, 3.932, 10.062], [2.037, 1.857, 2.263], [8.417, 7.82, 8.418], [3.786, 4.022, 4.447], [1.739, 2.912, 5.082], [7.555, 3.082, 0.898]], "O": [[5.979, 0.272, 7.688], [3.384, 7.323, 6.108], [9.365, 10.22, 9.005], [2.157, 5.132, 6.555], [9.478, 2.527, 8.958], [3.936, 1.051, 9.031], [2.65, 3.702, 0.295], [6.629, 1.084, 5.0]], "Si": [[3.534, 6.052, 7.122], [5.323, 0.131, 9.172], [3.317, 1.103, 7.519], [3.159, 6.467, 2.307], [4.955, 7.508, 9.003], [9.816, 1.132, 9.93], [4.676, 9.169, 1.431], [8.934, 2.496, 1.696], [8.062, 7.044, 2.081], [0.742, 1.725, 5.825], [5.014, 4.808, 3.583], [5.986, 5.399, 5.683], [3.522, 2.439, 5.045], [1.853, 6.708, 9.667], [1.646, 9.942, 6.588], [9.92, 8.06, 6.122], [7.138, 4.674, 0.577], [0.65, 7.875, 1.262], [4.174, 3.913, 0.842], [5.517, 0.214, 4.039], [2.214, 4.544, 4.769], [7.91, 4.391, 3.504], [8.339, 8.739, 4.334], [3.7, 1.428, 2.344], [0.093, 6.39, 3.658], [4.411, 8.621, 6.3], [6.118, 2.324, 0.488], [7.719, 6.989, 9.726], [0.649, 5.283, 7.403], [1.468, 2.706, 0.902], [8.785, 2.791, 7.394], [5.548, 7.767, 3.71], [8.935, 5.431, 6.034], [7.285, 7.7, 7.114], [0.25, 9.686, 3.729], [1.773, 0.329, 1.365], [9.887, 8.732, 8.699]]}}, "structure_relaxed_by_dft": {"cubic_cell_side_angstrom": 10.312, "positions_angstrom": {"Al": [[8.357, 1.477, 4.547], [6.049, 1.753, 6.731], [7.457, 10.037, 1.127], [9.854, 4.354, 9.807], [6.147, 4.618, 8.331]], "N": [[9.815, 6.89, 2.117], [8.979, 0.897, 1.086], [9.339, 1.79, 6.099], [0.516, 8.867, 7.246], [4.125, 1.225, 3.981], [5.956, 9.982, 2.424], [8.908, 10.211, 3.742], [6.456, 4.187, 4.439], [7.384, 5.418, 2.121], [7.306, 7.752, 3.457], [1.093, 0.154, 4.999], [3.31, 9.754, 6.91], [9.143, 5.35, 4.316], [10.205, 6.467, 6.46], [0.61, 8.023, 9.851], [10.277, 3.46, 1.046], [4.354, 7.768, 2.424], [6.149, 6.367, 9.395], [4.233, 2.137, 6.545], [0.889, 9.365, 2.14], [7.771, 8.08, 0.756], [8.575, 2.82, 3.316], [1.606, 1.238, 7.255], [9.642, 4.237, 7.057], [7.103, 3.101, 7.472], [8.243, 8.573, 5.997], [4.212, 5.13, 2.057], [4.94, 8.903, 9.993], [10.154, 8.061, 4.383], [3.426, 10.286, 1.468], [6.4, 0.788, 10.262], [5.23, 9.028, 4.852], [5.175, 6.293, 4.44], [4.779, 2.497, 1.596], [0.945, 5.359, 9.031], [7.376, 6.013, 6.491], [8.336, 5.353, 9.864], [4.918, 5.093, 6.993], [2.086, 6.858, 1.063], [5.587, 7.992, 7.413], [3.342, 6.721, 8.729], [1.772, 5.854, 3.682], [1.166, 1.195, 10.305], [5.578, 3.929, 10.062], [2.035, 1.861, 2.262], [8.413, 7.817, 8.41], [3.776, 4.012, 4.431], [1.728, 2.916, 5.087], [7.557, 3.08, 0.898]], "O": [[5.972, 0.271, 7.688], [3.386, 7.316, 6.099], [9.361, 10.218, 8.989], [2.156, 5.13, 6.541], [9.48, 2.534, 8.948], [3.934, 1.054, 9.034], [2.661, 3.702, 0.293], [6.625, 1.088, 5.006]], "Si": [[3.534, 6.043, 7.114], [5.319, 0.129, 9.177], [3.316, 1.109, 7.521], [3.151, 6.47, 2.315], [4.954, 7.5, 9.002], [9.815, 1.132, 9.919], [4.672, 9.168, 1.433], [8.938, 2.495, 1.695], [8.056, 7.043, 2.079], [0.736, 1.73, 5.828], [5.009, 4.805, 3.582], [5.986, 5.387, 5.688], [3.516, 2.437, 5.047], [1.851, 6.697, 9.66], [1.645, 9.936, 6.59], [9.916, 8.054, 6.117], [7.143, 4.671, 0.576], [0.647, 7.871, 1.26], [4.18, 3.916, 0.853], [5.512, 0.212, 4.044], [2.206, 4.539, 4.749], [7.905, 4.39, 3.497], [8.332, 8.738, 4.325], [3.698, 1.428, 2.351], [0.087, 6.392, 3.656], [4.412, 8.618, 6.305], [6.116, 2.325, 0.496], [7.72, 6.984, 9.72], [0.647, 5.273, 7.395], [1.472, 2.709, 0.895], [8.776, 2.79, 7.388], [5.546, 7.763, 3.712], [8.928, 5.429, 6.026], [7.282, 7.699, 7.108], [0.251, 9.686, 3.728], [1.774, 0.332, 1.362], [9.877, 8.726, 8.691]]}}, "run_times": ["melt and quench on the learned potential PET-MAD-S 1.6 (with VASP's single points, to correct its pressure), 6 runs (97 to 99 atoms): 3,211 to 5,155 s each on 4 vCPUs (AMD EPYC, Intel Xeon).", "r²SCAN+rVV10 relaxation in VASP, 6 runs (97 to 99 atoms): 229 to 474 s each on 16 vCPUs (AMD EPYC, Intel Xeon).", "r²SCAN response to a field in VASP, 4 runs (97 to 99 atoms): 628 to 1,047 s each on 16 vCPUs (AMD EPYC).", "r²SCAN+rVV10 force constants in VASP, 4 runs (97 to 99 atoms): 467 to 912 s each on 16 vCPUs (AMD EPYC, Intel Xeon).", "r²SCAN+rVV10 elastic constants in VASP, 6 runs (97 to 99 atoms): 535 to 851 s each on 16 vCPUs (AMD EPYC, Intel Xeon).", "HSE06 levels in VASP, 4 runs (97 to 99 atoms): 86 to 167 s each on 16 vCPUs (AMD EPYC, Intel Xeon).", "r²SCAN optical spectrum in VASP, 4 runs (97 to 99 atoms): 332 to 501 s each on 16 vCPUs (AMD EPYC)."]}